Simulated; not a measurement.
{"formula": "(H3O)CdCl3", "space_group": "Pnma", "property": "large polarons", "method": {"name": "r²SCAN+rVV10, by Fröhlich's model and Feynman's solution of it, from the band masses, the Born charges and the vibrations at Γ, with the response to a field in r²SCAN", "program": "dft", "known_error": "In our tests on six simple semiconductors and halides, the electrons' coupling lay within 20% of the value that follows from measurements in five (listed by Devreese, arXiv:cond-mat/0004497) and was half of it in CuCl (whose measured phonon we took from memory), and holes, edges of d or f bands and compounds of Pb, Bi or Po weren't tested."}, "notes": ["Masses are in electron masses, at the polar phonons' energy from each band edge, and α is the Fröhlich coupling. The model leaves out short-range forces, which can trap a carrier whatever its α.", "Here k is in the reciprocal vectors of the cell that is given.", "The remaining notes are on the crystal's structure and ground state.", "The gap in r²SCAN+rVV10 is typically 20 to 30% too narrow, by our tests."], "caution": "Some of these results are doubtful; see the notes after them.", "values": {"electron_frohlich_coupling": 3.19, "electron_polaron_binding_meV": 105, "electron_polaron_mass_m_e": 0.87, "hole_frohlich_coupling": 8.49, "hole_polaron_binding_meV": null, "hole_polaron_mass_m_e": null, "mean_longitudinal_polar_phonon_meV": 32}, "structure": {"cell": {"a": 8.803, "b": 4.044, "c": 14.829}, "sites": [["Cd", "4c", 0.2025, 0.25, 0.026], ["O", "4c", 0.4505, 0.25, 0.799], ["H", "4c", 0.4374, 0.25, 0.7321], ["H", "8d", 0.0197, 0.0546, 0.6883], ["Cl", "4c", -0.0153, 0.25, 0.9031], ["Cl", "4c", 0.1566, 0.25, 0.4635], ["Cl", "4c", 0.3108, 0.25, 0.1891]], "relaxed_in": "r²SCAN+rVV10", "starting_structure": "a calculated one from the Materials Project"}, "ground_state": {"method": "r²SCAN+rVV10", "program": "dft", "energy_above_hull_meV_per_atom": 26, "magnetic_order": "none"}, "notes_on_the_results": {"notes": ["ε∞ is 2.92 and ε₀ is 7.34, and 1/ε∞ − 1/ε₀, as a mean over directions, is 0.205. The longitudinal polar modes that screen most lie between 9 and 155 meV. One mean stands for them only roughly.", "Electrons, at Γ: the conductivity mass is 0.44, and α uses ⟨√m⟩² = 0.44. Summed over the polar modes, α is 3.19, and with a mean phonon of 32 meV the length √(ħ/2mω) is 16.6 Å. The polaron is bound by 105 meV, and its mass is 0.87.", "Holes, at a point near k = (0, 0.18, 0): the conductivity mass is 2.3, and α uses ⟨√m⟩² = 3.1, over 2 bands. Summed over the polar modes, α is 8.49, and with a mean phonon of 31 meV the length √(ħ/2mω) is 6.3 Å. The polaron is bound by 331 meV, and its mass is 610. With the band's anisotropy, the coupling is taken to add to the polaron's mass as α = 11.88 would in a round band. The bands' mixing, which is left out, would make the polaron heavier. By direction and band, the masses run from about 1.2 to 59 or more, so one mass stands for them only roughly. The polaron's binding and mass count as no value, since so strongly coupled a carrier may well trap itself and hop, which a large polaron's model doesn't describe.", "The lowest vibration at Γ, at 19 cm⁻¹, is too near zero to tell whether the crystal would distort.", "The remaining notes are on the crystal's structure and ground state.", "The crystal's relaxation moved far from the starting structure."]}, "run_times": {"this_property": ["r²SCAN+rVV10 finite-difference Γ-point phonons with their ground state (32 atoms, 20 k-points): 2.7 min on 16 vCPUs (Intel Xeon).", "r²SCAN DFPT permittivity and Born charges with their ground state (32 atoms, 20 k-points, further k-points of its own for the field's response): 21 s on 16 vCPUs (AMD EPYC).", "r²SCAN+rVV10 single point with band energies, 2 runs (32 atoms, 20 k-points): 16 s (bands at 56 k-points) and 25 s (bands at 98 k-points) on 16 vCPUs (Intel Xeon).", "Together these used 59 vCPU-minutes."]}}